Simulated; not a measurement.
{"formula": "CsRu2O8", "space_group": "R-3m", "property": "relaxed structure and formation energy", "method": {"name": "r²SCAN", "program": "dft", "known_error": "On oxides and halides in our tests, it missed measured formation enthalpies by 0.07 eV per atom and volumes by 1% on average. Its competing phases and elements may have used any of our builds. Put on one zero, their energies agreed within 0.13 meV per atom in nine of ten, but about one magnetic run in fifty ended in another state."}, "notes": ["The hull is built from a list of measured and predicted phases of these elements, in the same method. Most of those were relaxed by a learned potential and then loosely by DFT, which in a few left the potential's cell as it was.", "In our tests the cohesive energies of 22 transition metals missed by 0.4 eV per atom on average, and a compound carries its elements' errors in proportion.", "The states at the Fermi level are averaged over about 0.1 eV.", "A label such as O1 counts that element's sites, in the structure's order.", "The formation energy is relative to bcc Cs, hcp Ru and O₂ molecules.", "Without a U, r²SCAN can turn an insulating oxide or halide with moments into a metal.", "r²SCAN can give a metal moments that are too large, or that the real one lacks, and can choose the wrong order."], "values": {"formation_energy_eV_per_atom": -0.979, "energy_above_hull_meV_per_atom": 26, "cohesive_energy_eV_per_atom": 4.25, "band_gap_eV": 0.0, "states_at_fermi_level_per_eV_per_atom": 0.64, "unenhanced_sommerfeld_coefficient_mJ_per_K2_per_mol_of_atoms": 1.51, "density_g_per_cm3": 3.73, "volume_Å3_per_atom": 18.72, "magnetic_order": "ferromagnetic", "kind_of_order_is_decided_in_this_method": true, "net_moment_μB_per_formula_unit": 1.0, "dimensions_of_bonding": 3, "is_polar": false, "nearest_neighbours_Å": {"Ru–O": 1.7, "Cs–O": 3.12}, "neighbours": {"Cs": "14 O (2 at 3.12 and 12 at 3.31 Å)", "Ru": "4 O (3 at 1.70 and 1 at 1.71 Å) [RuO₄ tetrahedron]", "O1": "1 Ru at 1.71 Å and 1 Cs at 3.12 Å", "O2": "1 Ru at 1.70 Å and 2 Cs at 3.31 Å"}, "lowest_mixture_of_other_formulas": [{"formula": "CsRuO4", "space_group": "Pnma", "share_of_atoms": 0.545, "formation_energy_eV_per_atom": -1.235, "structure_is_by_analogy": true}, {"formula": "Ru2O5", "space_group": "C2/c", "share_of_atoms": 0.318, "formation_energy_eV_per_atom": -1.031, "structure_is_from": "Alexandria"}, {"formula": "O2", "space_group": "C2/m", "share_of_atoms": 0.136, "formation_energy_eV_per_atom": -0.028, "structure_is_from": "the Materials Project"}], "energy_above_that_mixture_meV_per_atom": 26}, "structure": {"cell": {"a": 5.832, "c": 20.975}, "sites": [["Cs", "3a", 0, 0, 0], ["Ru", "6c", 0, 0, 0.2302], ["O", "6c", 0, 0, 0.1488], ["O", "18h", 0.158, 0.842, 0.2585]], "relaxed_in": "r²SCAN", "before_relaxation": {"source": "a calculated one from the Alexandria database", "space_group": "C2/m", "cell": {"a": 11.124, "b": 5.996, "c": 7.82, "beta": 115.32}, "sites": [["Cs", "2a", 0, 0, 0], ["Ru", "4i", 0.2221, 0, 0.695], ["O", "4i", 0.152, 0, 0.4496], ["O", "4i", 0.3942, 0, 0.7846], ["O", "8j", 0.1718, 0.2341, 0.777]]}}, "notes_on_the_results": {"notes": ["DFT reaches this structure both by itself and after a learned potential has taken the relaxation's first steps. No distortion of lower symmetry was looked for, except any that an order of spins or orbitals brings, so the crystal may be unstable against one.", "The crystal's relaxation began in space group C2/m with 11 atoms in the primitive cell, and ended within 0.03 Å of the higher symmetry of space group R-3m.", "No other structure of this formula was found to lie lower.", "Its Fermi level lies about 0.2 eV above a gap of about 2.6 eV, with 1 electron between them for every 11 atoms."]}, "run_times": {"relaxation_and_ground_state": ["The learned potential PET-MAD, first guess at the structure, which DFT may not use (11 atoms): 10 s on 4 vCPUs (Intel Xeon).", "r²SCAN single point, 10 runs (11 atoms): from 10 s (100 k-points, light settings) to 43 s (100 k-points, spin-polarised, light settings) on 4 vCPUs (Intel Xeon), summing to 3.2 min.", "r²SCAN single point, 11 runs (spin-polarised, light settings): from 7 s (11 atoms, 128 k-points) to 47 s (44 atoms, 32 k-points) on 16 vCPUs (Intel Xeon), summing to 2.8 min.", "r²SCAN relaxation, 12 runs: from 6 s (11 atoms, 72 k-points, spin-polarised, 2 steps) to 4.5 min (44 atoms, 48 k-points, spin-polarised, 11 steps) on 16 vCPUs (Intel Xeon), summing to 14 min.", "r²SCAN single point with band energies, 2 runs (11 atoms, 576 k-points, spin-polarised): 21 s (bands at 298 k-points) and 27 s (bands at 43 k-points) on 16 vCPUs.", "Together these used 5.0 vCPU-hours."]}}